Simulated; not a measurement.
{"formula": "Ga2Te3", "space_group": "Cc", "property": "Seebeck coefficient against doping and temperature", "of": {"carriers": "holes"}, "method": {"name": "Boltzmann equation at a constant relaxation time, on HSE06's bands with spin–orbit coupling, as our own script fitted them to its levels and r²SCAN's", "program": "The DFT code and BoltzTraP2 26.3.1", "known_error": "In our tests on 16 doped crystals with gaps under 1 eV in r²SCAN, it missed 66 measured coefficients by 20 μV/K in the median, and nine in ten by under 70."}, "notes": ["BoltzTraP2 interpolated the bands from 469 k-points that symmetry leaves distinct, and misses further points near the edges by about 3 meV.", "Each mass is that of one parabolic band with as many holes and the same conductivity or Seebeck coefficient.", "The values without an axis are for grains of all orientations side by side. In so low a symmetry the axes are the conductivity's principal ones, which are found anew at each doping and temperature.", "While one sign of carrier conducts, the coefficient depends on how the relaxation time changes with energy, and not on its length. The second set of values has scattering in proportion to the density of states, which in doped crystals missed measurements by more, nearly always falling short, and sometimes had the wrong sign.", "Doping only moves the Fermi level in the static crystal's bands, which is crude at 10²¹ per cm³. Phonon drag and polarons are left out, and whether the crystal can be so doped or so heated isn't calculated.", "The remaining notes are on the crystal's structure and ground state.", "Without spin–orbit coupling, a narrow gap in r²SCAN+rVV10 of a compound of Sb, Te, Hg or Tl can be too wide as well as too narrow.", "With spin–orbit coupling a gap in r²SCAN+rVV10 is usually too narrow, so it needn't be nearer the real one than the gap without."], "caution": "Some of these results are doubtful; see the notes after them.", "structure": {"cell": {"a": 7.231, "b": 12.634, "c": 7.21, "beta": 108.83}, "sites": [["Ga", "4a", 0, 0.0866, 0], ["Ga", "4a", 0.0283, 0.2497, 0.5032], ["Te", "4a", 0.1275, 0.4176, 0.3581], ["Te", "4a", 0.1384, 0.2637, 0.8915], ["Te", "4a", 0.1697, 0.0772, 0.3873]], "relaxed_in": "r²SCAN+rVV10", "starting_structure": "a calculated one from the Materials Project"}, "values": {"net_doping_per_cm3": [1e+18, 1e+19, 1e+20, 1e+21], "seebeck_coefficient_microvolt_per_K": {"300 K": [375, 194, 75, 32], "600 K": [498, 305, 148, 59], "900 K": [574, 383, 208, 83]}, "seebeck_coefficient_with_scattering_by_density_of_states_microvolt_per_K": {"300 K": [295, 120, 20, -3], "600 K": [404, 213, 62, 1], "900 K": [473, 280, 107, 9]}, "seebeck_coefficient_by_axis_microvolt_per_K": {"best conducting": {"300 K": [374, 192, 68, 31], "600 K": [489, 296, 137, 58], "900 K": [564, 371, 195, 81]}, "second": {"300 K": [375, 196, 84, 28], "600 K": [508, 317, 162, 54], "900 K": [588, 396, 219, 80]}, "third": {"300 K": [389, 211, 92, 39], "600 K": [531, 339, 181, 69], "900 K": [597, 423, 244, 93]}}, "conductivity_over_relaxation_time_1e18_per_ohm_m_s": {"300 K": [0.086, 0.8, 5.7, 35], "600 K": [0.064, 0.62, 5.1, 32], "900 K": [0.051, 0.5, 4.5, 30]}, "conductivity_over_relaxation_time_by_axis_1e18_per_ohm_m_s": {"best conducting": {"300 K": [0.18, 1.7, 11, 56], "600 K": [0.13, 1.2, 9.8, 53], "900 K": [0.098, 0.96, 8.3, 49]}, "second": {"300 K": [0.056, 0.52, 3.9, 29], "600 K": [0.044, 0.43, 3.7, 27], "900 K": [0.037, 0.37, 3.4, 24]}, "third": {"300 K": [0.022, 0.21, 1.9, 19], "600 K": [0.02, 0.2, 1.9, 18], "900 K": [0.019, 0.19, 1.8, 16]}}, "undoped_seebeck_coefficient_microvolt_per_K": {"600 K": -92, "900 K": -127}, "undoped_seebeck_coefficient_with_scattering_by_density_of_states_microvolt_per_K": {"600 K": 357, "900 K": 214}, "undoped_seebeck_coefficient_by_axis_microvolt_per_K": {"best conducting": {"600 K": 133, "900 K": 0}, "second": {"600 K": -644, "900 K": -426}, "third": {"600 K": 114, "900 K": 10}}, "undoped_conductivity_over_relaxation_time_1e18_per_ohm_m_s": {"600 K": 6.6e-05, "900 K": 0.0057}, "undoped_conductivity_over_relaxation_time_by_axis_1e18_per_ohm_m_s": {"best conducting": {"600 K": 0.0001, "900 K": 0.0084}, "second": {"600 K": 5.7e-05, "900 K": 0.0051}, "third": {"600 K": 3.8e-05, "900 K": 0.0035}}, "undoped_carriers_of_each_sign_per_cm3": {"600 K": 490000000000000.0, "900 K": 5e+16}, "fermi_level_below_the_valence_band_top_eV": {"300 K": [-0.05, 0.02, 0.14, 0.41], "600 K": [-0.16, -0.04, 0.12, 0.39], "900 K": [-0.32, -0.13, 0.07, 0.37]}, "conductivity_mass_in_electron_masses": {"300 K": [0.33, 0.35, 0.5, 0.81], "600 K": [0.44, 0.45, 0.55, 0.87], "900 K": [0.55, 0.56, 0.63, 0.95]}, "seebeck_mass_in_electron_masses": {"300 K": [0.4, 0.42, 0.55, 1.1], "600 K": [0.52, 0.53, 0.65, 1.0], "900 K": [0.65, 0.66, 0.74, 0.97]}, "highest_power_factor_over_relaxation_time_1e10_W_per_m_K2_s": {"300 K": 4.4, "600 K": 14, "900 K": 24}, "doping_at_that_power_factor_per_cm3": {"300 K": 5e+20, "600 K": 5e+20, "900 K": 4e+20}, "seebeck_coefficient_at_that_power_factor_microvolt_per_K": {"300 K": 47, "600 K": 88, "900 K": 125}, "with_a_coefficient_of_at_least_100_microvolt_per_K": {"highest_power_factor_over_relaxation_time_1e10_W_per_m_K2_s": {"300 K": 3.4, "600 K": 13}, "doping_at_that_power_factor_per_cm3": {"300 K": 3e+19, "600 K": 3e+20}, "seebeck_coefficient_at_that_power_factor_microvolt_per_K": {"300 K": 122, "600 K": 101}}, "gap_of_these_bands_eV": 1.15}, "ground_state": {"method": "r²SCAN+rVV10", "program": "dft", "energy_above_hull_meV_per_atom": 0, "magnetic_order": "none"}, "notes_on_the_results": {"notes": ["The bands are r²SCAN's, corrected by a fit to HSE06's own levels at 38 k-points. Near the edges the fit misses a point that is left out of it by about 4 meV, on average.", "The bands have a gap of 1.15 eV, against a gap of 0.80 eV in r²SCAN with spin–orbit coupling.", "Within 0.3 eV of their top, the valence bands have maxima at Γ (one valley) and at Γ (one valley, 0.23 eV lower).", "The undoped values hang on the gap, and the coefficient above all on the assumption that electrons and holes have the same relaxation time. At 600 and 900 K the two sets disagree even in its sign, so the bands alone don't settle it. At 600 and 900 K they hold only for a perfect crystal, since a real one's defects can outnumber so few carriers. At 600 K the coefficient can be tens of μV/K off, since the sums count no state over 18 kT from the Fermi level. At 300 K the gap is too wide for the sums to give them.", "The highest power factor is sought among the dopings of 10¹⁷ to 10²¹ per cm³ that give the coefficient the carriers' own sign, and leave the Fermi level within 0.5 eV of the gap. At 300 and 600 K its coefficient is under 100 μV/K in size, so the carriers' own conduction of heat would leave a poor thermoelectric."]}, "run_times": {"this_property": ["r²SCAN single point, 2 runs (10 atoms): 14 s (36 k-points) and 27 s (5×5×5 k-mesh) on 4 vCPUs (AMD EPYC).", "r²SCAN single point with band energies (10 atoms, 36 k-points, bands at 79 k-points): 18 s on 16 vCPUs (AMD EPYC).", "r²SCAN single point with band energies, 2 runs (10 atoms, 36 k-points): 24 s (bands at 30 k-points) and 26 s (bands at 46 k-points) on 4 vCPUs (AMD EPYC).", "r²SCAN+SOC single point with band energies, 9 runs (10 atoms, 36 k-points): from 19 s (bands at 8 k-points) to 68 s (bands at 87 k-points) on 16 vCPUs (AMD EPYC), summing to 7.3 min.", "Gaussian-process model of a hybrid's correction to the bands, 3 runs: 3 to 4 s each on 4 vCPUs (AMD EPYC), summing to 10 s.", "HSE06+SOC single point with band energies, 3 runs (10 atoms, 18 k-points, light settings): from 2.1 min (bands at 9 k-points) to 2.5 min (bands at 12 k-points) on 32 vCPUs (AMD EPYC), summing to 6.8 min.", "BoltzTraP2, band interpolation and Boltzmann transport (10 atoms, 16 bands, 469 irreducible k-points): 18 s on 4 vCPUs (AMD EPYC).", "BoltzTraP2, band interpolation and search for valleys (10 atoms, 16 bands, 469 irreducible k-points): 17 s on 4 vCPUs (AMD EPYC).", "Together these used 5.8 vCPU-hours."]}}